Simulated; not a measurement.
{"formula": "Ru2InSn", "space_group": "P4/mmm", "property": "orbital make-up of the electronic states", "method": {"name": "r²SCAN, with Löwdin's projections of the states", "program": "our DFT code", "known_error": "In our tests on 61 crystals, our DFT code and VASP agreed within 0.05 eV on a centre and 1 point on a share nine times in ten, but another choice of orbitals often changes a share by 10 to 60% of itself, and typically moves a centre by 0.1 eV, or by 0.3 for an early metal's d and 0.7 for a metal's p."}, "notes": ["Our DFT code projects the states on free atoms' orbitals, made orthogonal by Löwdin's method, and our own script averages over energy, so counts and shares are approximate.", "A shell's centre is the mean energy of the middle 80% of its filled states, over all its element's atoms, and its marks are the means around their 10% and 90% points. Its count includes its share of the bonds, so a formally empty shell has one too.", "Energies are from the Fermi level, and states are counted down to −12 eV, or −17 for In 5s, In 5p, Sn 5s and Sn 5p. A shell may have gaps between its marks, so its centre is a mean and needn't be a level. Weight in a distant band can pull a mark far out, and the centre too.", "Densities of states are of both spins, and are converged to about 5%, except beside narrow peaks and in dips. Those at the Fermi level are averaged over about 0.1 eV, so beside a steep edge they take in its tail.", "The rest of the states lies in shells that aren't named, such as most elements' outer s, or in no orbital, as between the atoms. Most metals' empty p shells aren't projected on, so their neighbours' counts and shares take in part of that weight.", "These states are calculated without spin–orbit coupling, which would split In 5p and Sn 5p."], "values": {"filled_shells": {"Ru 4d": {"electrons_per_atom": 7.6, "centre_eV": -1.91, "lower_mark_eV": -4.5, "upper_mark_eV": -0.5}, "In 5s": {"electrons_per_atom": 0.9, "centre_eV": -6.66, "lower_mark_eV": -8.7, "upper_mark_eV": -4.2}, "In 5p": {"electrons_per_atom": 2.0, "centre_eV": -3.82, "lower_mark_eV": -7.9, "upper_mark_eV": -1.2}, "Sn 5s": {"electrons_per_atom": 1.1, "centre_eV": -8.61, "lower_mark_eV": -10.6, "upper_mark_eV": -5.6}, "Sn 5p": {"electrons_per_atom": 2.4, "centre_eV": -4.24, "lower_mark_eV": -7.8, "upper_mark_eV": -1.6}}, "states_at_the_fermi_level_per_eV_per_atom": 0.31, "mean_states_per_eV_per_atom_in_ranges_from_the_fermi_level": {"−1.5 to 0 eV": 1.16, "−0.3 to 0 eV": 0.5, "0 to 0.3 eV": 0.27, "0 to 1.5 eV": 0.41}, "shares_at_the_fermi_level_percent": {"Ru 4d": 72, "In 5p": 8, "Sn 5p": 8, "Sn 5s": 3, "In 5s": 3, "the rest": 7}, "states_at_the_fermi_level_per_eV_per_atom_of_its_element": {"Ru 4d": 0.45, "In 5s": 0.033, "In 5p": 0.1, "Sn 5s": 0.037, "Sn 5p": 0.095}}, "structure": {"cell": {"a": 3.194, "c": 6.415}, "sites": [["Ru", "2g", 0, 0, 0.2587], ["In", "1c", 0.5, 0.5, 0], ["Sn", "1d", 0.5, 0.5, 0.5]], "relaxed_in": "r²SCAN", "starting_structure": "a calculated one from the Alexandria database"}, "ground_state": {"method": "r²SCAN", "program": "our DFT code", "energy_above_hull_meV_per_atom": 63, "magnetic_order": "none"}, "notes_on_the_results": {"notes": ["Within 1.5 eV of the Fermi level the density of states, per eV and atom and averaged over about 0.1 eV, is highest (1.76) at −0.80 eV. It stays above half of that from −1.38 to −0.28 eV. Within 1.5 eV of the Fermi level it is lowest (0.19) at +0.65 eV."]}, "run_times": {"this_property": ["Our DFT code, r²SCAN single point with density of states (4 atoms, 726 k-points, 4,410-point k-mesh for the density of states): 24 s on 4 vCPUs (Intel Xeon)."]}}